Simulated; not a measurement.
{"material": "amorphous SiTe", "nominal_atomic_percent": {"Si": 50.0, "Te": 50.0}, "how_its_cells_were_made": "A learned potential (a NEP) cooled 6 melts of about 100 atoms (starting temperature 1200 K) at 0.7 K/ps, under 0.3 GPa, and another, PET-MAD, annealed them. VASP, in r²SCAN+rVV10 without spin, then relaxed each glass's atoms and volume at 0 K. The melts were cooled under a load, which was chosen to bring six trial glasses near their measured densities. So fast a quench leaves more disorder than a real glass has, and the composition may really crystallise or unmix.", "cell": "Number 2 of 6. One cell's values scatter about the glass's.", "atoms_in_the_cell": {"Si": 50, "Te": 50}, "structure": {"method": "A learned potential's quench, last relaxed in r²SCAN+rVV10 by our DFT code.", "cubic_cell_side_angstrom": 14.635, "positions_angstrom": {"Si": [[6.89, 10.82, 2.09], [13.96, 5.86, 6.09], [3.53, 0.66, 10.16], [11.68, 11.24, 7.97], [7.8, 6.97, 4.22], [12.5, 1.42, 0.33], [2.3, 2.42, 11.1], [2.09, 11.96, 9.43], [0.48, 10.9, 8.17], [5.47, 10.32, 3.98], [7.19, 4.25, 7.04], [13.19, 7.75, 9.3], [11.39, 8.75, 5.18], [0.84, 12.44, 14.37], [13.26, 10.13, 9.37], [7.43, 6.33, 8.1], [14.33, 12.82, 7.0], [13.33, 10.76, 11.69], [3.86, 5.41, 8.05], [1.97, 14.03, 1.06], [0.68, 11.91, 12.1], [9.88, 13.72, 1.84], [3.2, 13.74, 8.45], [0.33, 4.23, 14.2], [0.31, 7.03, 7.85], [6.83, 8.75, 0.89], [13.21, 14.3, 3.65], [3.53, 12.37, 1.77], [10.33, 2.01, 14.22], [8.89, 8.29, 14.58], [13.38, 12.36, 4.93], [5.0, 3.44, 7.44], [6.97, 10.61, 12.61], [11.63, 11.0, 5.6], [14.08, 7.04, 11.44], [6.11, 7.18, 2.49], [1.74, 5.56, 9.08], [11.14, 6.84, 8.4], [3.04, 4.23, 2.1], [7.81, 7.91, 6.37], [1.31, 2.3, 13.24], [6.29, 12.99, 9.91], [2.89, 4.53, 4.45], [12.19, 14.07, 1.59], [9.12, 11.52, 2.55], [10.03, 8.42, 7.06], [5.18, 2.12, 9.38], [7.46, 1.65, 9.8], [10.0, 7.77, 3.57], [13.09, 7.3, 4.46]], "Te": [[0.27, 11.2, 3.29], [0.76, 3.24, 9.24], [1.49, 9.04, 6.79], [12.1, 13.72, 7.97], [7.69, 2.98, 11.92], [5.38, 6.91, 9.42], [2.8, 10.72, 11.49], [3.82, 12.22, 4.3], [1.62, 6.03, 0.79], [0.52, 13.74, 10.41], [13.67, 3.28, 1.53], [13.34, 8.71, 13.17], [5.46, 4.93, 1.56], [4.94, 14.04, 11.82], [13.07, 11.89, 0.57], [8.11, 4.49, 4.68], [14.57, 8.44, 2.73], [1.96, 6.78, 11.28], [9.42, 10.4, 8.61], [1.49, 14.61, 6.79], [5.83, 12.75, 0.84], [9.23, 6.13, 9.88], [11.92, 1.72, 4.38], [3.24, 1.2, 14.51], [9.37, 0.71, 3.74], [4.02, 8.5, 3.0], [3.77, 6.5, 5.78], [9.21, 11.55, 5.09], [0.5, 3.84, 5.2], [6.14, 10.5, 10.1], [8.79, 2.45, 7.81], [2.32, 10.5, 0.48], [13.92, 0.8, 12.96], [9.22, 9.17, 12.32], [11.92, 4.77, 7.15], [10.53, 9.46, 1.66], [5.55, 13.68, 7.54], [13.18, 4.95, 12.54], [8.9, 14.53, 14.29], [4.17, 2.44, 5.27], [11.62, 12.35, 12.67], [11.58, 5.89, 2.97], [5.38, 8.72, 13.51], [9.4, 5.99, 13.77], [9.23, 3.79, 1.0], [1.0, 0.31, 3.25], [6.11, 9.82, 6.43], [4.44, 3.77, 11.29], [10.44, 2.63, 11.79], [8.59, 13.99, 10.14]]}}, "density": {"method": "The volume that VASP's r²SCAN+rVV10 gave after the learned potential's quench.", "known_error": "It was about 4% under the measured density in 32 chalcogenide glasses and films.", "g_per_cm3": 4.12}, "thermal_conductivity": {"method": "Calculated by the harmonic theory of Allen and Feldman, in r²SCAN+rVV10 without spin, by our plane-wave PAW DFT code. That relaxed the cell's atoms again at its volume, to 0.003 eV/Å, and found its force constants by perturbation theory, at 300 eV and Γ. They were interpolated to 4×4×4 wavevectors, with the long-ranged forces of the Born charges. A mode's diffusivity sums its couplings to the others by the heat flux, and we gave that sum's delta function a Gaussian's standard deviation of 0.48 meV, which is four spacings of the lower half of the modes. The modes have Bose–Einstein statistics, and the structure is frozen at every temperature. Anharmonicity, the long free paths of sound waves, any electrons' heat and a film's interfaces are left out.", "known_error": "It usually reads low, and it failed its check on changes. For about 35 chalcogenide glasses and films at room temperature, it gave a median of about 0.75 of the measured value, and 0.6 to 1.15 for eight in ten. Most bulk selenides read about 0.7, as did Ge₂Sb₂Te₅, the best-measured film, while one laboratory's films and two Te-rich glasses mostly read high. It followed the changes among bulk Ge–Ga–Se glasses, but among like tellurides it did worse than assuming none. Other temperatures are unchecked, and many such glasses soften or crystallise below 600 K.", "at_300_k_w_per_m_k": 0.148, "along_x_y_and_z_at_300_k_w_per_m_k": [0.154, 0.146, 0.144], "by_temperature_w_per_m_k": {"100 K": 0.124, "150 K": 0.136, "200 K": 0.142, "250 K": 0.146, "300 K": 0.148, "400 K": 0.151, "500 K": 0.152, "600 K": 0.153}}, "dielectric_response": {"method": "Perturbation theory in r²SCAN+rVV10 by our DFT code, on one shifted k-point, with the ions' part from the harmonic modes at Γ. One soft mode can dominate that part in a cell.", "known_error": "These weren't checked against measurements, and defect levels in a quenched cell's gap can inflate them. In 99 chalcogenide cells the electronic constant was a median 6% above that of a method in VASP, and the static one 9%. In this cell, the program warned that the k-points may be too few for this response.", "electronic_dielectric_constant": 9.93, "static_dielectric_constant": 13.9, "mean_born_charges_e": {"Si": 0.95, "Te": -0.95}}, "run_times": ["r²SCAN+rVV10 relaxation, perturbation theory with a field and Allen–Feldman sums in our DFT code (100 atoms): 827 s on 16 vCPUs (AMD EPYC)."]}